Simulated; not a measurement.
{"formula": "Ce2SnO2", "space_group": "I4/mmm", "property": "magnetic ground state among collinear orders", "method": {"name": "r²SCAN", "program": "dft", "known_error": "On compounds of Ce, Yb and the actinides in our tests, it told rightly whether a magnet has a net moment or is an antiferromagnet in 29 of 41, and gave moments to 30 of 43 that have no magnetic order. Its competing phases and elements may have used any of our builds. Put on one zero, their energies agreed within 0.13 meV per atom in nine of ten, but about one magnetic run in fifty ended in another state."}, "notes": ["The moments are spins alone, and a site's is that within a sphere whose radius is about 0.4 of its atom's shortest bond.", "The values with spin–orbit coupling rest on a further run, with no atom moved and the spins started along c. All the others leave it out. A small change in Ce's spin doesn't show that the coupling matters little.", "r²SCAN leaves the 4f electron of trivalent Ce at the Fermi level, which can make an insulator a metal. A partly filled 4f shell has several states in r²SCAN, and a calculation can end in one that is up to 0.1 eV per atom above the lowest.", "Without a U, r²SCAN can turn an insulating oxide or halide with moments into a metal.", "r²SCAN can give a metal moments that are too large, or that the real one lacks, and can choose the wrong order.", "The moment on Ce is the spin alone, without the orbital moment, which opposes the spin and is usually larger."], "caution": "Some of these results are doubtful; see the notes after them.", "structure": {"cell": {"a": 3.964, "c": 13.681}, "sites": [["Ce", "4e", 0, 0, 0.3387], ["Sn", "2a", 0, 0, 0], ["O", "4d", 0, 0.5, 0.25]], "relaxed_in": "r²SCAN", "starting_structure": "a calculated one, made by putting other elements into a structure from the Materials Project or the Crystallography Open Database and relaxing it with the learned potential PET-OMat"}, "values": {"magnetic_order": "antiferromagnetic", "kind_of_order_is_decided_in_this_method": true, "net_moment_μB_per_formula_unit": 0.0, "site_moments_μB": {"Ce": [0.71, -0.71]}, "with_spin_orbit": {"sizes_of_spin_moments_μB": {"Ce": 0.71}}, "without_it_on_the_same_k_points": {"sizes_of_spin_moments_μB": {"Ce": 0.73}}, "list_of_orders": [{"order": "the ground state's order (spins opposed in all of the Ce–Ce pairs at 3.71 Å, none at 3.96 Å and all at 4.41 Å)", "energy_meV_per_magnetic_atom": -14.8}, {"order": "spins opposed in none of the Ce–Ce pairs at 3.71 Å, none at 3.96 Å and all at 4.41 Å", "energy_meV_per_magnetic_atom": -11.1}, {"order": "parallel spins", "energy_meV_per_magnetic_atom": 0}, {"order": "spins opposed in half of the Ce–Ce pairs at 3.71 Å, half at 3.96 Å and none at 4.41 Å", "energy_meV_per_magnetic_atom": 7.6}]}, "ground_state": {"method": "r²SCAN", "program": "dft", "energy_above_hull_meV_per_atom": 0}, "notes_on_the_results": {"notes": ["By their coarse meshes of k-points, the list's energies can be several meV off.", "Spins are opposed in all of the Ce–Ce pairs at 3.71 Å and in none at 3.96 Å. The spins form alternating (001) layers, 2.4 to 4.4 Å apart.", "This is the lowest state found from nine collinear starts. The list's distances and energies, per Ce, are from rougher runs with fewer k-points, on the structure relaxed from parallel spins. With the full k-points, and relaxed only where that promised a gain, this state lies 13.9 meV per Ce below parallel spins. Relaxing this order promised next to no gain, so its structure is the one to which the parallel start relaxed. The list leaves out further states, from +9.8 up."]}}